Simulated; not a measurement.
{"subject": "A step of wet etching: the Si–O bond of Si(OH)₃–OHf(OH)₃, attacked in water by water, with 3 further water molecules", "context": "The cluster is a free molecule that stands for one site of a silicate of Hf, with no lattice to hold it. A metal starts with at most four neighbours here, fewer than it has in many solids, and so may react far more easily than its film. Its levels include its uptake of water, which is taken to be fast, so they aren't like for like with a nonmetal's. It can take up only the case's own few waters, which it shares with any second metal, so it may still have too few. The etchant is met in rinses and every aqueous bath. Clusters and etchants are crossed systematically, so this needn't be a workable etch, and one step's rate isn't a film's etch rate.", "cluster_smiles": "[OH][Hf]([OH])([OH])[O:2][Si:1](O)(O)O", "etchant_smiles": "[OH2:3]", "numbered_atoms": "1 is the centre, 2 leaves it, and 3 or an atom like it attacks. Protons on N, O, S and halogens are free to move, so the names are of the starting forms.", "total_charge": 0, "method": {"search": "A learned potential (OrbMol-v2), with a correction for the solvent that we fitted to DFT, searched at random for the complexes, intermediates and saddles, with protons passing directly or by way of the other molecules. It kept only paths on which the named etchant breaks the named bond, though a water may bind the centre too, and which leave the cluster's other bonds whole. So an attack by another of the molecules, on another bond or on a capping group may be faster. It also left out structures with a further bridge to a metal, which can be much lower. Most of that search ran on a quicker network that we taught to copy the potential, which then refined the lowest. A second search tried more of the waters on each metal, and other ways of sharing them and their protons, at the minima and saddles of the likelier paths, and a third did so again at those that then seemed to decide the barrier. DFT converged those that seemed clearly lower, and ωB97M-V chose among them. B3LYP-D4 binds each of a metal's ligands about 10 kJ/mol more weakly than ωB97M-V. That, and its liking for H₃O⁺, were then allowed for in choosing those forms, the paths and the side wells. All structures are closed shells, so no path by way of radicals, or of the solid's own electrons and holes, was searched.", "structures_and_vibrations": "B3LYP-D4 in PySCF, in a C-PCM continuum of water with SMD's radii (but at least 2 Å for metals), then converged the lowest candidates, followed each saddle downhill to both its ends by relaxations in short steps, and gave the vibrations, by differences of its forces. Its basis is def2-SVP on H to F, and def2-TZVP on heavier atoms without the main groups' f functions, with diffuse functions on N, chalcogens and halogens. Every structure, vibration and energy here is from DFT or beyond. ", "energies": "Final energies are single points by PySCF, in the def2-TZVPD basis with density fitting, in SMD's continuum of water at 25 °C, with SMD18's radii for Br and I and at least 2 Å for each metal. Elements past Kr have def2's scalar-relativistic core potentials, and there is no other relativity, no spin–orbit coupling and no counterpoise correction. The second continuum is C-PCM, with 1.2 times the van der Waals radii (1.32 Å for H, and at least 2.4 Å for metals) and no surface tensions. The values in a vacuum are on the same structures. There most ions with two or more negative charges don't bind their last electrons, which only the basis holds in. CCSD(T) is a composite estimate of its basis limit in a vacuum, with ωB97M-V's solvation energy added: Hartree–Fock in quadruple zeta, MP2's correlation extrapolated from triple and quadruple zeta (both by PySCF), and Psi4's DLPNO-CCSD(T) less its local MP2 in triple zeta, with its normal cut-offs, but for a tight one on pairs and looser ones on triples. The bases are jun-cc-pV(n+d)Z for H, B to F and Al to Cl, cc-pwCVnZ for the d block, and aug-cc-pwCVnZ less its highest diffuse shell for the heavier p block, with core potentials from Cu on. The d block's outer cores and the heavier p block's d shells are correlated, and other cores are frozen. On 14 small reactions of ours, the local approximation was 0.014 eV (0.6% of their mean size) from canonical CCSD(T) on average, and at most 0.04 eV (3%), and bound every complex a little too weakly.", "charges_and_bond_orders": "Charges, Wiberg's bond orders (both in intrinsic atomic orbitals) and frontier levels are ωB97M-V's in SMD. Atoms are numbered by their lines in that point's own structure, and angles are in degrees.", "free_energies": "A free energy adds to each method's energy the zero-point and thermal terms of a rigid rotor and harmonic oscillator, with Grimme's free-rotor entropy for soft modes, at 1 mol/L. Each state is the lowest arrangement that was found for it, with no symmetry number or entropy of conformers, so values are for one bond. Changes of conformer and of hydrogen bonds, the moves of protons away from an intermediate's centre or within the reactants' and products' complexes, and a metal's uptake of water are all taken to be fast.", "barriers_and_rates": "The barrier is the largest rise in free energy along the path, from the separate reactants, their complex, or any intermediate that is reached before that rise's top. B3LYP-D4, with estimated thermal terms, judges which minima off the path are so reached. But where such a minimum seemed deep enough to raise the barrier, and its way in lay within about 30 kJ/mol of that top, ωB97M-V at 25 °C settles it for all methods. Every method's barrier is along the path that is lowest by ωB97M-V, which needn't be its own lowest. Rates are Eyring's, with no tunnelling or recrossing. The continuum is that of pure water at 25 °C at every temperature, which is a rough stand-in for a hot or concentrated bath, and its own entropy is counted in the energy. Bringing molecules together costs a gas's entropy here, so a barrier from the separate reactants probably grows too fast with temperature, by roughly 15 kJ/mol in 100 K, and these rates give no reliable activation energy."}, "known_errors": "These calculations missed their check against measurements, in every method. On 31 measured rates of molecules in water, ωB97M-V's barriers are 13 kJ/mol (17%) off on average, which is over a hundredfold in rate. It orders 49 of 53 clearly different pairs of molecules' rates rightly, but its differences are about as far off as the measured ones are large. Against 19 etch rates of Si, Ge and their compounds, each taken as one site's barrier, it's 27 kJ/mol (30%) off, and orders only 16 of 21 clear pairs rightly, so it doesn't predict selectivities. Its 22 activation energies are 30 kJ/mol (51%) too low on average. No molecule tested an oxidation, fluoride's attack on Si, or any bond of Si or Ge but Si–O, and nothing tested HfO₂, ZrO₂, a low-k film or any III–V compound but AlN. For Si–O bonds, ωB97M-V's barriers are 13 kJ/mol (19%) too high on average for four methylsiloxanes with H₃O⁺ and OH⁻, but 30 (30%) too low against six etch rates of silica. In our own tests, three new searches in place of the one, with an earlier and less thorough way of following them up, moved 102 barriers by 4 kJ/mol (6%) on average, 13 of them by over 10, and by at most 26. Converging and vibrating the structures again in a triple-zeta basis on every atom moved 21 smaller cases' barriers by 1.2 kJ/mol (1.4%) on average, and by at most 4. The forces leave out the grid's response. Adding it, on a finer grid, moved 34 structures' free energies by 0.3 kJ/mol on average (0.4% of a typical barrier), and by at most 3.", "separate_reactants": {"about": "The zero of every level is the cluster alone at 1 mol/L, and the etchant together with its waters at 13.8 mol/L, which is pure water's 55.3 shared among such clusters, each in the continuum. Its metal has taken up no more water there, so the other levels include any that it then binds.", "cluster": {"centre": "Si2", "centre's_charge": 1.95, "centre's_neighbours": [{"atoms": "Si2–O5", "group": "O(Hf), which leaves", "length_ang": 1.604, "bond_order": 0.79, "charge": -0.96, "hydrogen_bonds_accepted": 0}, {"atoms": "Si2–O1", "group": "OH", "length_ang": 1.641, "bond_order": 0.73, "charge": -0.93, "hydrogen_bonds_accepted": 0, "angle_from_the_leaving_atom": 114}, {"atoms": "Si2–O3", "group": "OH", "length_ang": 1.641, "bond_order": 0.73, "charge": -0.92, "hydrogen_bonds_accepted": 0, "angle_from_the_leaving_atom": 107}, {"atoms": "Si2–O4", "group": "OH", "length_ang": 1.645, "bond_order": 0.73, "charge": -0.92, "hydrogen_bonds_accepted": 0, "angle_from_the_leaving_atom": 112}], "highest_filled_eV": -11.06, "lowest_empty_eV": 0.476, "imaginary_modes_counted_as_real_per_cm": ["8i"]}, "etchant_with_its_waters": {"molecules": "4 H₂O", "highest_filled_eV": -11.552}}, "mechanism": "associative: the centre takes a new group, and the bond breaks afterwards", "lowest_path_found": [{"point": "the reactants' complex", "molecules": "HfSiH₁₀O₉ + 2 H₂O", "free_energy_at_25_C_kJ_per_mol": {"ωB97M-V": -52.1, "PBE0-D3(BJ)": -40.6, "r²SCAN-D4": -53.4, "LC-ωPBE-D3(BJ)": -47.3, "ωB97M-V in C-PCM": -78.8}, "energy_without_thermal_terms_by_ωB97M-V_kJ_per_mol": -121.1, "centre": "Si6", "centre's_charge": 1.92, "centre's_neighbours": [{"atoms": "Si6–O5", "group": "O(Hf), which leaves", "length_ang": 1.6, "bond_order": 0.83, "charge": -0.99, "hydrogen_bonds_accepted": 0}, {"atoms": "Si6–O7", "group": "OH", "length_ang": 1.646, "bond_order": 0.73, "charge": -0.92, "hydrogen_bonds_accepted": 0, "angle_from_the_leaving_atom": 115}, {"atoms": "Si6–O8", "group": "OH", "length_ang": 1.665, "bond_order": 0.68, "charge": -0.9, "hydrogen_bonds_accepted": 1, "angle_from_the_leaving_atom": 104}, {"atoms": "Si6–O9", "group": "OH", "length_ang": 1.633, "bond_order": 0.76, "charge": -0.94, "hydrogen_bonds_accepted": 0, "angle_from_the_leaving_atom": 114}]}, {"point": "saddle 1", "what": "Between the two ends of its descents, Si6–O10 forms and H21 moves from O10 to O11.", "unstable_mode_per_cm": "405i", "that_mode_mostly_changes": ["O11–H21", "O10–H21"], "free_energy_at_25_C_kJ_per_mol": {"ωB97M-V": 22.8, "PBE0-D3(BJ)": 35.9, "r²SCAN-D4": 16.9, "LC-ωPBE-D3(BJ)": 24.8, "ωB97M-V in C-PCM": 1.2}, "energy_without_thermal_terms_by_ωB97M-V_kJ_per_mol": -45.8, "centre": "Si6", "centre's_charge": 1.88, "centre's_neighbours": [{"atoms": "Si6–O5", "group": "OH(Hf), which leaves", "length_ang": 1.703, "bond_order": 0.6, "charge": -0.85, "hydrogen_bonds_accepted": 0}, {"atoms": "Si6–O7", "group": "OH", "length_ang": 1.714, "bond_order": 0.63, "charge": -0.95, "hydrogen_bonds_accepted": 0, "angle_from_the_leaving_atom": 95}, {"atoms": "Si6–O8", "group": "OH", "length_ang": 1.668, "bond_order": 0.73, "charge": -0.91, "hydrogen_bonds_accepted": 0, "angle_from_the_leaving_atom": 121}, {"atoms": "Si6–O9", "group": "OH", "length_ang": 1.687, "bond_order": 0.66, "charge": -0.89, "hydrogen_bonds_accepted": 1, "angle_from_the_leaving_atom": 112}, {"atoms": "Si6–O10", "group": "OH₂", "length_ang": 1.905, "bond_order": 0.41, "charge": -0.77, "hydrogen_bonds_accepted": 0, "angle_from_the_leaving_atom": 85}], "other_changing_bonds": [{"atoms": "O10–H21", "length_ang": 1.143, "bond_order": 0.48}, {"atoms": "O11–H21", "length_ang": 1.281, "bond_order": 0.35}]}, {"point": "intermediate 1", "what": "an adduct", "molecules": "HfSiH₁₂O₁₀ + H₂O", "free_energy_at_25_C_kJ_per_mol": {"ωB97M-V": -4.0, "PBE0-D3(BJ)": 13.1, "r²SCAN-D4": -3.0, "LC-ωPBE-D3(BJ)": 0.0, "ωB97M-V in C-PCM": -19.2}, "energy_without_thermal_terms_by_ωB97M-V_kJ_per_mol": -81.2, "centre": "Si6", "centre's_charge": 1.87, "centre's_neighbours": [{"atoms": "Si6–O5", "group": "OH(Hf), which leaves", "length_ang": 1.875, "bond_order": 0.43, "charge": -0.83, "hydrogen_bonds_accepted": 0}, {"atoms": "Si6–O7", "group": "OH", "length_ang": 1.735, "bond_order": 0.61, "charge": -0.96, "hydrogen_bonds_accepted": 0, "angle_from_the_leaving_atom": 176}, {"atoms": "Si6–O8", "group": "OH", "length_ang": 1.681, "bond_order": 0.69, "charge": -0.93, "hydrogen_bonds_accepted": 0, "angle_from_the_leaving_atom": 85}, {"atoms": "Si6–O9", "group": "OH", "length_ang": 1.663, "bond_order": 0.73, "charge": -0.95, "hydrogen_bonds_accepted": 0, "angle_from_the_leaving_atom": 89}, {"atoms": "Si6–O10", "group": "OH", "length_ang": 1.718, "bond_order": 0.6, "charge": -0.85, "hydrogen_bonds_accepted": 2, "angle_from_the_leaving_atom": 86}]}, {"point": "saddle 2", "what": "Between the two ends of its descents, Si6–O5 breaks.", "unstable_mode_per_cm": "175i", "that_mode_mostly_changes": ["O5–Si6"], "free_energy_at_25_C_kJ_per_mol": {"ωB97M-V": 7.6, "PBE0-D3(BJ)": 26.4, "r²SCAN-D4": 9.0, "LC-ωPBE-D3(BJ)": 15.0, "ωB97M-V in C-PCM": -7.9}, "energy_without_thermal_terms_by_ωB97M-V_kJ_per_mol": -69.7, "centre": "Si6", "centre's_charge": 1.89, "centre's_neighbours": [{"atoms": "Si6–O5", "group": "OH(Hf), which leaves", "length_ang": 2.256, "bond_order": 0.24, "charge": -0.85, "hydrogen_bonds_accepted": 0}, {"atoms": "Si6–O7", "group": "OH", "length_ang": 1.684, "bond_order": 0.66, "charge": -0.95, "hydrogen_bonds_accepted": 0, "angle_from_the_leaving_atom": 173}, {"atoms": "Si6–O8", "group": "OH", "length_ang": 1.657, "bond_order": 0.73, "charge": -0.92, "hydrogen_bonds_accepted": 0, "angle_from_the_leaving_atom": 82}, {"atoms": "Si6–O9", "group": "OH", "length_ang": 1.636, "bond_order": 0.77, "charge": -0.94, "hydrogen_bonds_accepted": 0, "angle_from_the_leaving_atom": 85}, {"atoms": "Si6–O10", "group": "OH", "length_ang": 1.686, "bond_order": 0.64, "charge": -0.86, "hydrogen_bonds_accepted": 2, "angle_from_the_leaving_atom": 79}]}, {"point": "the products' complex", "molecules": "HfH₈O₆ + SiH₄O₄ + H₂O", "free_energy_at_25_C_kJ_per_mol": {"ωB97M-V": -23.9, "PBE0-D3(BJ)": -13.0, "r²SCAN-D4": -28.2, "LC-ωPBE-D3(BJ)": -19.3, "ωB97M-V in C-PCM": -39.1}, "energy_without_thermal_terms_by_ωB97M-V_kJ_per_mol": -93.4, "centre": "Si6", "centre's_charge": 1.94, "centre's_neighbours": [{"atoms": "Si6–O5", "group": "OH₂(Hf), which leaves", "length_ang": 5.886, "bond_order": 0, "charge": -0.71, "hydrogen_bonds_accepted": 0}, {"atoms": "Si6–O7", "group": "OH", "length_ang": 1.625, "bond_order": 0.78, "charge": -0.95, "hydrogen_bonds_accepted": 0}, {"atoms": "Si6–O8", "group": "OH", "length_ang": 1.622, "bond_order": 0.78, "charge": -0.96, "hydrogen_bonds_accepted": 0}, {"atoms": "Si6–O9", "group": "OH", "length_ang": 1.665, "bond_order": 0.68, "charge": -0.89, "hydrogen_bonds_accepted": 1}, {"atoms": "Si6–O10", "group": "OH", "length_ang": 1.635, "bond_order": 0.76, "charge": -0.91, "hydrogen_bonds_accepted": 0}]}], "barrier": {"at_25_C_kJ_per_mol": {"ωB97M-V": 74.9, "PBE0-D3(BJ)": 76.6, "r²SCAN-D4": 70.4, "LC-ωPBE-D3(BJ)": 72.1, "ωB97M-V in C-PCM": 80.0}, "range_over_the_methods_kJ_per_mol": 9.6, "that_range_as_percent_of_ωB97M-V's_barrier": 13, "by_ωB97M-V_it_runs": "from the reactants' complex to saddle 1", "its_parts_by_ωB97M-V_kJ_per_mol": {"energy_in_a_vacuum": 70.6, "the_continuum": 4.6, "zero_point_energy": -5.5, "thermal_enthalpy": -4.4, "minus_T_times_entropy": 9.5}, "the_same_rise_by_the_structures'_B3LYP-D4_kJ_per_mol": 92.8}, "rates": [{"celsius": 25, "barrier_by_ωB97M-V_kJ_per_mol": 74.9, "log10_of_the_rate_per_second_in_pure_water": {"ωB97M-V": -0.3, "PBE0-D3(BJ)": -0.6, "r²SCAN-D4": 0.5, "LC-ωPBE-D3(BJ)": 0.2, "ωB97M-V in C-PCM": -1.2}}, {"celsius": 80, "barrier_by_ωB97M-V_kJ_per_mol": 76.5, "log10_of_the_rate_per_second_in_pure_water": {"ωB97M-V": 1.5, "PBE0-D3(BJ)": 1.3, "r²SCAN-D4": 2.2, "LC-ωPBE-D3(BJ)": 2.0, "ωB97M-V in C-PCM": 0.8}}, {"celsius": 160, "barrier_by_ωB97M-V_kJ_per_mol": 79.1, "log10_of_the_rate_per_second_in_pure_water": {"ωB97M-V": 3.4, "PBE0-D3(BJ)": 3.2, "r²SCAN-D4": 4.0, "LC-ωPBE-D3(BJ)": 3.8, "ωB97M-V in C-PCM": 2.8}}], "net_reaction": {"about": "That bond's reaction with the neutral reagent, between separate molecules in the continuum with no explicit water, each at 1 mol/L but for water, which is pure. Against eight measured equilibria, ωB97M-V's net reactions are 28 kJ/mol (109%) too favourable for the four in which HF replaces a borate's OH, and 6 (47%) off on average for the rest.", "smiles": "O + O[Si](O)(O)[O][Hf]([OH])([OH])[OH] >> O[Si](O)(O)O + [OH][Hf]([OH])([OH])[OH]", "free_energy_at_25_C_kJ_per_mol": {"ωB97M-V": 15.2, "PBE0-D3(BJ)": 15.4, "r²SCAN-D4": 13.2, "LC-ωPBE-D3(BJ)": 17.0, "CCSD(T)": 17.6, "ωB97M-V in C-PCM": 15.5}, "energy_without_thermal_terms_by_ωB97M-V_kJ_per_mol": 33.4}, "other_saddles_or_held_points": {"about": "These are the structures' own B3LYP-D4 energies, with no thermal terms, above the reactants' complex. None is on the paths above.", "list": [{"between": ["the reactants' complex", "an adduct"], "is_a_saddle": true, "energy_kJ_per_mol": 71.5, "changing_bonds_ang": ["O–H 1.17", "Si–O 1.90", "O–H 1.26"]}, {"between": ["intermediate 1", "an adduct"], "is_a_saddle": true, "energy_kJ_per_mol": 87.8, "changing_bonds_ang": ["O–H 1.27", "Si–O 1.88", "O–H 1.15"]}, {"between": ["the reactants' complex", "an adduct"], "is_a_saddle": true, "energy_kJ_per_mol": 88.8, "changing_bonds_ang": ["Si–O 2.21"]}, {"between": ["intermediate 1", "an adduct"], "is_a_saddle": true, "energy_kJ_per_mol": 110.4, "changing_bonds_ang": ["O–H 1.38", "O–H 1.31", "O–H 1.13", "O–H 1.10"]}]}, "starts_in_the_search": 10056, "series": ["Si(OH)₃ bound to a metal through O, in which what changes is the group that leaves", "Si(OH)₃–OHf(OH)₃ with each etchant"], "structures_ang": {"the separate cluster": ["O -0.300 -2.809 -0.740", "Si 0.590 -1.443 -0.924", "O 2.112 -1.805 -0.427", "O 0.526 -1.087 -2.529", "O 0.088 -0.215 -0.023", "Hf -0.553 1.296 1.098", "O 0.951 2.336 1.858", "O -1.568 0.622 2.669", "O -1.733 2.408 -0.042", "H -1.202 -2.825 -1.094", "H 2.586 -2.518 -0.880", "H 0.866 -0.228 -2.821", "H 1.786 2.543 1.414", "H -2.503 0.371 2.677", "H -1.649 3.352 -0.239"], "the reactants' complex": ["O -2.731 -0.676 -1.926", "Hf -1.140 -0.997 -0.732", "O -1.638 -2.901 -0.272", "O -0.785 1.283 -1.031", "O 0.235 -0.691 0.771", "Si 0.685 0.052 2.114", "O 1.321 -0.927 3.274", "O -0.717 0.740 2.690", "O 1.860 1.162 1.884", "O 2.685 -0.165 -2.002", "O -2.544 -0.185 0.938", "O 1.780 1.979 -0.697", "O 0.300 -1.371 -2.137", "H -3.338 0.058 -2.078", "H -1.063 -3.491 0.233", "H 0.146 1.628 -0.947", "H 0.740 -1.598 3.661", "H -0.732 1.174 3.556", "H 1.899 1.559 0.978", "H -2.062 0.255 1.681", "H 1.820 -0.661 -2.062", "H 3.254 -0.713 -1.441", "H -3.256 0.415 0.667", "H 0.073 -1.646 -3.036", "H 2.143 2.810 -1.039", "H 2.216 1.239 -1.208", "H -1.153 1.667 -1.841"], "saddle 1": ["O 2.611 -0.282 2.523", "Hf 0.899 -0.273 1.484", "O -0.468 0.194 2.912", "O 2.059 -0.910 -0.453", "O -0.781 0.094 -0.053", "Si -0.897 0.242 -1.746", "O -2.025 -1.033 -1.944", "O -1.913 1.366 -2.443", "O 0.343 -0.586 -2.534", "O 0.375 1.644 -1.531", "O 1.320 1.680 0.693", "O -2.756 -0.603 1.609", "O 0.460 -2.237 1.524", "H 3.167 0.481 2.732", "H -0.519 1.057 3.347", "H 1.541 -0.880 -1.300", "H -2.940 -0.753 -2.079", "H -1.564 2.269 -2.451", "H 0.050 -1.423 -2.926", "H -1.601 -0.273 0.379", "H 0.876 1.727 -0.507", "H 1.058 1.689 -2.218", "H 2.230 2.010 0.729", "H 0.592 -2.922 0.857", "H -2.061 -0.357 2.269", "H -2.906 -1.551 1.741", "H 2.850 -0.372 -0.615"], "intermediate 1": ["O 2.720 0.465 0.255", "Hf 1.549 -1.190 0.056", "O 2.278 -1.982 -1.630", "O -0.275 -2.542 -0.145", "O 0.177 0.252 -0.883", "Si -0.570 1.935 -0.530", "O -1.335 3.472 -0.277", "O -1.212 1.817 -2.079", "O 0.942 2.502 -0.131", "O -1.435 1.145 0.726", "O 2.441 -2.419 1.347", "O -2.580 -1.295 0.154", "O 0.294 -0.512 1.863", "H 3.296 0.604 1.019", "H 2.136 -1.696 -2.542", "H -0.297 -3.118 -0.925", "H -0.947 3.991 0.440", "H -1.750 2.586 -2.316", "H 1.651 1.820 -0.035", "H -2.266 -0.374 0.322", "H -2.014 1.743 1.223", "H -0.385 -0.207 -1.526", "H 2.405 -2.547 2.303", "H -0.083 -1.197 2.436", "H -0.449 0.099 1.602", "H -3.108 -1.241 -0.657", "H -1.182 -2.112 -0.069"], "saddle 2": ["O 2.693 0.401 0.041", "Hf 1.465 -1.226 -0.074", "O 2.187 -2.124 -1.722", "O -0.393 -2.564 -0.045", "O 0.096 0.113 -0.990", "Si -0.585 2.204 -0.483", "O -1.261 3.684 -0.051", "O -1.091 2.173 -2.060", "O 0.997 2.483 -0.172", "O -1.432 1.311 0.669", "O 2.299 -2.480 1.254", "O -2.620 -1.184 0.332", "O 0.378 -0.367 1.824", "H 3.282 0.560 0.793", "H 2.128 -1.775 -2.621", "H -1.273 -2.101 0.100", "H -1.027 4.437 -0.610", "H -0.714 1.462 -2.598", "H 1.643 1.729 -0.150", "H -3.217 -1.188 -0.432", "H -2.000 1.862 1.232", "H -0.682 -0.328 -1.362", "H 2.131 -2.722 2.173", "H 0.000 -1.012 2.441", "H -0.359 0.238 1.561", "H -2.278 -0.262 0.391", "H -0.368 -3.324 0.558"], "the products' complex": ["O -0.596 1.628 1.457", "Hf -1.443 -0.136 0.857", "O -3.275 0.597 0.502", "O -0.789 0.457 -1.292", "O -2.236 -1.922 -0.375", "Si 2.549 1.496 -0.130", "O 1.952 2.239 1.186", "O 2.622 -0.121 -0.018", "O 1.575 1.791 -1.447", "O 4.043 2.128 -0.329", "O 0.373 -1.232 0.736", "O 0.054 -2.728 -1.482", "O -1.811 -1.011 2.637", "H -1.113 2.447 1.436", "H -4.088 0.408 0.020", "H 0.057 0.963 -1.401", "H 0.980 2.045 1.358", "H 1.771 -0.587 0.265", "H 1.410 2.715 -1.691", "H 0.335 -3.647 -1.362", "H 4.592 1.809 -1.061", "H -2.980 -1.749 -0.973", "H 0.570 -1.801 1.495", "H 0.358 -2.244 -0.668", "H -2.643 -0.907 3.119", "H -1.522 -2.364 -0.912", "H -0.744 -0.276 -1.927"]}, "run_times": ["search by a learned potential (OrbMol-v2) plus a model of solvation (27 atoms): 1,023 s on 32 vCPUs (AMD EPYC).", "convergence of saddles, with the descents to their ends, by B3LYP-D4 in C-PCM water, in PySCF, 6 runs (27 atoms): 651 to 1,949 s each on 16 vCPUs (AMD EPYC).", "relaxation of the lowest candidates by B3LYP-D4 in C-PCM water, in PySCF, 3 runs (27 atoms): 483 to 505 s each on 16 vCPUs (AMD EPYC, Intel Xeon).", "search by a learned potential (OrbMol-v2) plus a model of solvation, 5 runs (12 to 27 atoms): 147 to 1,785 s each on 16 vCPUs (AMD EPYC).", "vibrations by B3LYP-D4 in C-PCM water, in PySCF, 5 runs (27 atoms): 602 to 780 s each on 32 vCPUs (AMD EPYC).", "def2-TZVPD single points in PySCF, in four functionals in SMD water, and in ωB97M-V also in C-PCM and a vacuum, 8 runs (27 atoms): 560 to 814 s each on 8 vCPUs (AMD EPYC, Intel Xeon).", "relaxation of the lowest candidates by B3LYP-D4 in C-PCM water, in PySCF (15 atoms): 341 s on 8 vCPUs (AMD EPYC).", "vibrations by B3LYP-D4 in C-PCM water, in PySCF (15 atoms): 235 s on 16 vCPUs (AMD EPYC).", "relaxation of the lowest candidates by B3LYP-D4 in C-PCM water, in PySCF, 4 runs (3 to 12 atoms): 17 to 189 s each on 4 vCPUs (AMD EPYC).", "vibrations by B3LYP-D4 in C-PCM water, in PySCF, 4 runs (3 to 12 atoms): 7 to 235 s each on 4 vCPUs (AMD EPYC, Intel Xeon).", "search by a learned potential (OrbMol-v2) plus a model of solvation, 3 runs (3 to 9 atoms): 10 to 290 s each on 4 vCPUs (AMD EPYC).", "def2-TZVPD single points in PySCF, in four functionals in SMD water, and in ωB97M-V also in C-PCM and a vacuum, 5 runs (3 to 15 atoms): 18 to 438 s each on 4 vCPUs (AMD EPYC, Intel Xeon)."]}